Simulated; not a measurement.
{"material": "amorphous SiO₂/largely crystalline HfO₂ with an oxide layer of 75% Ge and 25% Ce", "family": "dipole layers between amorphous silica and largely crystalline hafnia", "design": {"dopant": "Ge", "codopant": "Ce", "share": 25}, "added_cations_1e14_per_cm2": {"Ce": 1.81, "Ge": 5.44}, "method": "Learned potentials made this structure. NEP89 quenched the two films, and PET-MAD relaxed them, and then, with every mass set to 25 u, melted the middle of the stack at 5000 K, held it at 3200 K for 4.5 ps, cooled it to 1400 K in 9 ps and then to 100 K, and relaxed it. r²SCAN at 500 eV (PAW, Γ point, dipole correction) then relaxed it for up to 12 steps, towards 0.12 eV/Å. Atoms tagged 0 stayed where the potentials put them, and those tagged 2 moved as one body. The undoped stacks' and crystalline oxides' values were calculated beforehand in the DFT code, with the same PAW files. A threshold shift is the vacuum step of a blank, which is the same stack with a layer of HfO₂, less this stack's.", "check_against_measurements": "This method missed its check: for six elements, differences between mean shifts were 0.32 V off, where 0.25 was allowed and predicting no change gives 0.44. That supports a large change's direction, and not its size. The other quantities are unchecked. No measured shift was compared for Ce. No measured shift was compared for Ge.", "limits": "There is no silicon channel, gate metal or fixed charge, and the layer was put at the interface by hand. The potentials have no explicit long-range electrostatics. PET-MAD's energies favour large dipoles more than r²SCAN's do, so it probably exaggerates differences between layers. The slab's free faces can set its gap. The melt's height is fixed by an assumed volume for each oxide, which the added thickness mostly repeats.", "note": "This is one small glass. Its step scatters from glass to glass by 0.6 to 1.2 V, depending on the layer, so only the mean of many is a prediction. A state's shares are as the DFT code divides it among the atoms, and another division would give other shares.", "zero_of_the_shifts": "The blank only adds HfO₂ to HfO₂, which should shift nothing, yet its vacuum step lies 0.26 ± 0.05 V from that of the stack with no layer, for an unknown cause. So the zero of these shifts is unsure by about that much, and those from the blank were mostly more negative than the measured ones.", "threshold_shift_of_all_cells_V": {"mean": -0.281, "standard_error": 0.07, "cells": 121, "mean_from_the_stack_with_no_layer": -0.006}, "r2SCAN": {"vacuum_step_hafnia_less_silica_eV": -1.649, "slab_gap_eV": 2.223, "highest_filled_state_shares": {"Si": 0.0, "O": 0.94, "Hf": 0.03, "Ge": 0.0, "Ce": 0.02}, "lowest_empty_state_shares": {"Si": 0.0, "O": 0.04, "Hf": 0.0, "Ge": 0.0, "Ce": 0.96}, "threshold_shift_V": -0.183, "largest_force_left_eV_per_angstrom": 0.119, "dopants": {"Ce": {"effective_coordination_number": 3.84, "oxygen_bond_angstrom": 2.142, "share_of_its_oxygens_on_Si": 0.25, "share_of_its_oxygens_on_Hf": 0.62}, "Ge": {"effective_coordination_number": 4.23, "oxygen_bond_angstrom": 1.781, "share_of_its_oxygens_on_Si": 0.1, "share_of_its_oxygens_on_Hf": 0.6}}, "Si_O_Si_bridges": 45, "oxygens_on_one_Si": 6, "O_O_bonds": 0}, "structure_from_the_learned_potentials": {"cell_angstrom": [10.5, 10.5, 29.0], "elements": "Si O O O O Si O Si O O O O O O O O Si O O O O Si Si O Si Si Si Si O O O O O O O O O Si O O O Si Si O O O Si O Si Si Si Si O O Si O O O O O O O Si Si O O Si Si O Si O O Hf O O O Hf O O Hf O Hf Hf Hf O O O Hf Hf Hf O O O O O O O O O O O Hf O Hf Hf O O O Hf Hf O Hf O Hf O O O O O Hf Hf O O O O O Hf O O O O Hf Hf O Hf O O O O O O O Hf Hf O O Ge O O O Ge O Ge O O O O Ge O O Ge O O O O Ce Ge Ce", "tags": "111110011001101000000000011101110111111111001001100110110110101100000001212111111121211212121212122122221121111111212222212221112212211122221222111111111111111111111111", "positions_angstrom": [[2.947, 8.093, 12.802], [6.068, 3.932, 11.388], [10.217, 9.531, 12.272], [3.187, 7.075, 11.515], [4.05, 0.213, 10.122], [8.188, 0.898, 6.663], [1.486, 5.811, 5.014], [2.666, 0.109, 10.936], [2.785, 1.016, 14.322], [5.612, 6.841, 7.01], [10.018, 4.666, 8.273], [8.198, 3.286, 9.88], [10.019, 4.652, 13.38], [2.063, 1.444, 7.634], [8.807, 9.196, 10.135], [3.98, 1.221, 5.685], [5.26, 0.381, 6.256], [0.76, 6.857, 7.329], [5.217, 0.581, 7.857], [10.128, 4.132, 5.767], [8.543, 2.496, 6.99], [6.962, 6.324, 7.809], [1.515, 7.2, 5.923], [6.756, 0.891, 5.851], [4.861, 9.972, 8.965], [1.868, 6.328, 10.938], [9.51, 2.387, 10.264], [8.922, 10.092, 11.471], [9.312, 0.175, 5.689], [2.221, 1.46, 11.685], [8.233, 5.364, 11.481], [1.703, 5.086, 11.945], [3.102, 7.544, 6.137], [0.595, 7.338, 10.998], [5.859, 6.135, 20.058], [2.867, 9.53, 12.082], [6.248, 9.404, 9.579], [0.66, 3.989, 12.426], [1.517, 10.343, 9.83], [10.344, 1.744, 9.02], [6.722, 5.464, 9.228], [5.393, 3.703, 12.855], [1.259, 4.335, 5.727], [4.125, 8.691, 8.272], [1.841, 5.726, 9.455], [7.865, 5.227, 6.944], [2.407, 1.551, 6.004], [9.38, 7.152, 12.971], [8.756, 5.668, 12.985], [0.943, 5.465, 8.15], [9.067, 4.085, 7.022], [7.718, 9.161, 8.953], [8.802, 0.514, 14.672], [0.387, 9.993, 7.553], [0.136, 7.978, 12.425], [8.724, 7.936, 18.535], [1.448, 0.438, 5.308], [0.016, 3.283, 11.152], [4.13, 2.715, 12.734], [7.754, 7.709, 8.242], [9.049, 1.162, 11.186], [8.077, 10.421, 8.008], [7.278, 4.527, 10.464], [2.721, 2.039, 13.11], [0.643, 8.482, 5.37], [5.111, 9.277, 5.932], [0.287, 9.986, 5.93], [4.492, 8.036, 6.815], [2.027, 2.975, 5.27], [0.948, 0.635, 8.554], [1.867, 4.512, 7.23], [9.875, 2.699, 16.052], [8.422, 9.714, 22.448], [5.048, 6.559, 16.182], [4.541, 9.707, 23.934], [3.346, 2.719, 20.318], [10.064, 0.913, 19.881], [5.872, 2.794, 20.061], [7.35, 2.078, 16.47], [2.021, 6.141, 18.359], [6.051, 4.444, 18.089], [4.524, 7.809, 19.806], [0.587, 0.953, 23.544], [3.857, 8.156, 16.044], [7.306, 0.965, 22.164], [8.472, 4.436, 18.472], [6.193, 0.715, 18.781], [5.838, 0.96, 23.558], [7.391, 6.244, 18.729], [3.179, 6.198, 22.453], [3.848, 9.678, 20.302], [1.732, 9.7, 23.972], [3.158, 4.326, 18.444], [4.541, 6.202, 23.935], [6.187, 8.219, 18.77], [1.733, 6.198, 23.972], [4.568, 9.89, 16.512], [6.986, 6.214, 23.986], [1.736, 2.699, 23.971], [8.681, 6.146, 20.336], [4.591, 4.458, 21.97], [0.589, 7.951, 23.549], [4.587, 0.955, 21.972], [0.588, 4.45, 23.548], [4.57, 1.035, 19.884], [3.499, 7.57, 18.084], [4.544, 2.71, 23.927], [3.334, 6.167, 20.27], [7.287, 2.741, 18.626], [10.202, 8.0, 19.862], [0.701, 6.218, 19.989], [3.195, 0.832, 16.246], [0.528, 4.687, 18.018], [9.988, 4.476, 19.781], [9.834, 0.965, 21.961], [7.872, 9.584, 16.671], [9.838, 7.959, 21.965], [4.591, 7.95, 21.976], [9.791, 9.714, 23.919], [5.838, 4.46, 23.56], [8.424, 6.214, 22.453], [9.989, 7.968, 15.674], [7.309, 7.962, 22.168], [6.987, 2.711, 23.98], [6.984, 9.712, 23.977], [0.63, 9.798, 19.925], [4.725, 4.468, 19.799], [0.828, 7.891, 18.065], [2.06, 0.95, 22.157], [9.792, 6.208, 23.926], [8.704, 2.687, 20.296], [8.422, 2.715, 22.449], [3.177, 9.701, 22.455], [1.972, 2.559, 16.807], [7.488, 9.692, 18.599], [7.394, 8.284, 14.489], [9.836, 4.462, 21.964], [2.065, 7.949, 22.163], [7.309, 4.467, 22.169], [2.061, 4.45, 22.158], [0.764, 2.574, 19.513], [9.794, 2.71, 23.921], [5.84, 7.958, 23.562], [3.177, 2.702, 22.45], [1.516, 3.111, 13.513], [8.574, 9.849, 20.321], [9.113, 1.122, 16.34], [1.973, 5.872, 16.28], [7.682, 6.502, 16.683], [3.2, 1.168, 18.387], [6.116, 1.794, 15.213], [6.464, 2.98, 13.93], [2.301, 2.739, 18.584], [4.975, 5.017, 13.676], [7.579, 9.912, 12.332], [2.133, 9.316, 16.047], [3.928, 8.042, 14.04], [0.561, 8.938, 16.665], [1.428, 7.813, 13.384], [4.66, 2.25, 16.012], [8.259, 7.981, 15.976], [7.73, 5.491, 14.173], [0.023, 0.086, 16.925], [6.004, 0.273, 14.411], [8.744, 1.129, 18.245], [6.116, 5.066, 15.505], [7.505, 9.972, 14.055], [0.742, 4.236, 15.864]]}, "structure_after_r2SCAN": {"cell_angstrom": [10.5, 10.5, 29.0], "elements": "Si O O O O Si O Si O O O O O O O O Si O O O O Si Si O Si Si Si Si O O O O O O O O O Si O O O Si Si O O O Si O Si Si Si Si O O Si O O O O O O O Si Si O O Si Si O Si O O Hf O O O Hf O O Hf O Hf Hf Hf O O O Hf Hf Hf O O O O O O O O O O O Hf O Hf Hf O O O Hf Hf O Hf O Hf O O O O O Hf Hf O O O O O Hf O O O O Hf Hf O Hf O O O O O O O Hf Hf O O Ge O O O Ge O Ge O O O O Ge O O Ge O O O O Ce Ge Ce", "tags": "111110011001101000000000011101110111111111001001100110110110101100000001212111111121211212121212122122221121111111212222212221112212211122221222111111111111111111111111", "positions_angstrom": [[2.87, 8.126, 12.824], [6.011, 3.936, 11.384], [10.14, 9.572, 12.301], [3.113, 7.102, 11.547], [4.048, 0.203, 10.13], [8.188, 0.898, 6.663], [1.486, 5.811, 5.014], [2.659, 0.126, 10.937], [2.66, 1.044, 14.314], [5.612, 6.841, 7.01], [10.018, 4.666, 8.273], [8.155, 3.297, 9.87], [9.946, 4.698, 13.382], [2.063, 1.444, 7.634], [8.782, 9.196, 10.151], [3.98, 1.221, 5.685], [5.26, 0.381, 6.256], [0.76, 6.857, 7.329], [5.217, 0.581, 7.857], [10.128, 4.132, 5.767], [8.543, 2.496, 6.99], [6.962, 6.324, 7.809], [1.515, 7.2, 5.923], [6.756, 0.891, 5.851], [4.861, 9.972, 8.965], [1.802, 6.359, 10.951], [9.464, 2.388, 10.257], [8.849, 10.109, 11.48], [9.312, 0.175, 5.689], [2.217, 1.493, 11.661], [8.162, 5.374, 11.499], [1.62, 5.113, 11.951], [3.102, 7.544, 6.137], [0.526, 7.367, 11.014], [5.639, 6.21, 20.079], [2.825, 9.563, 12.102], [6.245, 9.404, 9.576], [0.574, 4.019, 12.426], [1.521, 10.343, 9.826], [10.335, 1.738, 9.037], [6.699, 5.472, 9.226], [5.313, 3.776, 12.851], [1.259, 4.335, 5.727], [4.125, 8.691, 8.272], [1.811, 5.751, 9.469], [7.865, 5.227, 6.944], [2.407, 1.551, 6.004], [9.287, 7.202, 12.969], [8.68, 5.712, 12.996], [0.943, 5.465, 8.15], [9.067, 4.085, 7.022], [7.714, 9.161, 8.952], [8.622, 0.564, 14.688], [0.387, 9.993, 7.553], [0.058, 8.018, 12.435], [8.502, 7.995, 18.584], [1.448, 0.438, 5.308], [-0.059, 3.298, 11.163], [4.027, 2.813, 12.794], [7.754, 7.709, 8.242], [8.968, 1.174, 11.174], [8.077, 10.421, 8.008], [7.233, 4.532, 10.462], [2.632, 2.076, 13.109], [0.643, 8.482, 5.37], [5.111, 9.277, 5.932], [0.287, 9.986, 5.93], [4.492, 8.036, 6.815], [2.027, 2.975, 5.27], [0.948, 0.635, 8.554], [1.867, 4.512, 7.23], [9.64, 2.759, 16.064], [8.213, 9.781, 22.478], [4.892, 6.634, 16.276], [4.332, 9.774, 23.964], [3.133, 2.78, 20.351], [9.854, 0.981, 19.913], [5.657, 2.863, 20.098], [7.134, 2.088, 16.507], [1.799, 6.213, 18.375], [5.842, 4.496, 18.129], [4.303, 7.881, 19.824], [0.378, 1.02, 23.575], [3.703, 8.225, 16.076], [7.098, 1.032, 22.195], [8.261, 4.502, 18.484], [5.996, 0.776, 18.853], [5.629, 1.027, 23.588], [7.172, 6.312, 18.758], [2.97, 6.266, 22.484], [3.635, 9.746, 20.339], [1.523, 9.768, 24.002], [2.936, 4.384, 18.475], [4.332, 6.269, 23.966], [5.964, 8.301, 18.798], [1.524, 6.265, 24.003], [4.406, 9.971, 16.516], [6.777, 6.281, 24.016], [1.527, 2.766, 24.002], [8.456, 6.203, 20.363], [4.382, 4.525, 22.001], [0.38, 8.018, 23.579], [4.378, 1.022, 22.003], [0.379, 4.518, 23.578], [4.361, 1.097, 19.917], [3.283, 7.639, 18.105], [4.335, 2.777, 23.958], [3.118, 6.238, 20.296], [7.07, 2.798, 18.665], [9.989, 8.076, 19.891], [0.477, 6.287, 20.01], [3.01, 0.89, 16.253], [0.319, 4.749, 18.04], [9.77, 4.548, 19.792], [9.625, 1.032, 21.991], [7.711, 9.65, 16.713], [9.629, 8.026, 21.996], [4.382, 8.017, 22.006], [9.582, 9.781, 23.949], [5.629, 4.528, 23.59], [8.215, 6.281, 22.484], [9.81, 8.054, 15.667], [7.1, 8.029, 22.198], [6.778, 2.779, 24.01], [6.775, 9.779, 24.008], [0.42, 9.872, 19.951], [4.512, 4.535, 19.817], [0.604, 7.969, 18.083], [1.851, 1.018, 22.187], [9.583, 6.276, 23.957], [8.491, 2.752, 20.321], [8.213, 2.782, 22.48], [2.968, 9.768, 22.485], [1.766, 2.612, 16.828], [7.281, 9.754, 18.629], [7.198, 8.363, 14.512], [9.627, 4.529, 21.995], [1.856, 8.016, 22.194], [7.1, 4.534, 22.2], [1.852, 4.517, 22.189], [0.56, 2.637, 19.532], [9.586, 2.777, 23.951], [5.631, 8.025, 23.593], [2.968, 2.769, 22.48], [1.409, 3.125, 13.505], [8.369, 9.913, 20.351], [8.91, 1.167, 16.361], [1.776, 5.952, 16.308], [7.502, 6.593, 16.706], [3.022, 1.241, 18.399], [5.93, 1.856, 15.214], [6.337, 3.071, 13.974], [2.1, 2.792, 18.608], [4.926, 5.141, 13.61], [7.489, 9.926, 12.316], [1.965, 9.365, 16.066], [3.83, 8.077, 14.082], [0.379, 9.016, 16.672], [1.347, 7.858, 13.397], [4.462, 2.314, 15.993], [8.085, 8.064, 15.984], [7.676, 5.543, 14.204], [-0.143, 0.168, 16.914], [5.834, 0.367, 14.346], [8.55, 1.18, 18.271], [5.982, 5.191, 15.488], [7.336, 10.044, 14.03], [0.56, 4.271, 15.887]]}, "run_times": ["melt and quench of 2 cells with the learned potential PET-MAD, 64 runs (168 atoms): 2,099 to 6,248 s each on 4 vCPUs (AMD EPYC, Intel Xeon).", "r²SCAN relaxation, 127 runs (168 atoms): 336 to 10,335 s each on 16 vCPUs (AMD EPYC, Intel Xeon).", "HSE06 single point, 4 runs (168 atoms): 605 to 1,280 s each on 16 vCPUs (AMD EPYC, Intel Xeon)."]}